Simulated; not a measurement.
{"formula": "Y6RhIn2", "space_group": "P-62m", "property": "magnetic moments under pressure", "method": {"name": "r²SCAN, from cells of slightly less and more volume with the shape and atoms relaxed, at 0 K", "program": "dft", "known_error": "In our tests of r²SCAN on three strongly magnetic metals, the net moment's fall with pressure was within 12% of the measured one in two of them, but three times too small in YFe₂, and in 29 crystals whose d ln m/d ln V was 1 or more, another meta-GGA found no magnetic order in half, and typically differed by a factor of two in the rest."}, "notes": ["The remaining notes are on the crystal's structure and ground state.", "r²SCAN can give a metal moments that are too large, or that the real one lacks, and can choose the wrong order."], "values": {"log_moment_slope_with_log_volume": -0.1, "hydrostatic_bulk_modulus_GPa": 57.6}, "structure": {"cell": {"a": 8.709, "c": 3.842}, "sites": [["Y", "3f", 0.4015, 0, 0], ["Y", "3g", 0.7599, 0, 0.5], ["Rh", "1a", 0, 0, 0], ["In", "2d", "1/3", "2/3", 0.5]], "relaxed_in": "r²SCAN", "starting_structure": "a calculated one from the Alexandria database"}, "ground_state": {"method": "r²SCAN", "program": "dft", "energy_above_hull_meV_per_atom": 32, "magnetic_order": "ferromagnetic"}, "notes_on_the_results": {"notes": ["With 2% less and more volume (steps of 0.02 in ln V), and the shape and atoms relaxed, in the same magnetic order, the pressure changes by +1.20 and −1.11 GPa, which is a bulk modulus of 57.6 GPa. Each 1% of volume changes a by 0.33% and c by 0.33%.", "The integral of the spin density's size, which is 0.43 μB per atom, changes by +0.18% when squeezed and by −0.23% when stretched, so d ln m/d ln V is −0.10. The net moment changes by +0.057 and −0.056 μB per formula unit."]}, "run_times": {"this_property": ["r²SCAN relaxation in a fixed cell, 5 runs (9 atoms, 468 k-points, spin-polarised): from 28 s (2 steps) to 62 s (3 steps) on 16 vCPUs, summing to 3.8 min."]}}